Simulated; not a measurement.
{"formula": "NiHfSnS3", "space_group": "Cmcm", "property": "spin–orbit splittings at the band edges", "method": {"name": "r²SCAN with spin–orbit coupling", "program": "dft", "known_error": "In our tests on 11 semiconductors with no atom heavier than tellurium, r²SCAN's split-off energies were typically 5% under the measured ones (in Carrier and Wei, arXiv:cond-mat/0403409), while its gaps are usually too narrow, and its spin splittings have had only one test against measurement (Sakano et al., arXiv:1205.3005)."}, "notes": ["The bands, and so the gap, were made self-consistent with spin–orbit coupling, with no atom moved.", "The crystal has an inversion, which with time reversal keeps every level twofold, so no band's spins are split."], "caution": "The crystal's structure or ground state is in some doubt; see the notes after the results.", "values": {"r²SCAN_gap_without_the_coupling_eV": 0.17, "r²SCAN_gap_with_the_coupling_eV": 0.17, "valence_top_at": "Γ", "conduction_bottom_at": "Γ", "valence_spin_splitting_meV": 0, "valence_spin_splitting_coefficient_α_eV_Å": 0, "conduction_spin_splitting_meV": 0, "conduction_spin_splitting_coefficient_α_eV_Å": 0}, "structure": {"cell": {"a": 3.604, "b": 13.356, "c": 9.694}, "sites": [["Ni", "4c", 0, 0.4327, 0.25], ["Hf", "4a", 0, 0, 0], ["Sn", "4c", 0, 0.784, 0.25], ["S", "4c", 0, 0.0501, 0.25], ["S", "8f", 0, 0.3668, 0.0359]], "relaxed_in": "r²SCAN+rVV10", "starting_structure": "a calculated one from the Alexandria database"}, "ground_state": {"method": "r²SCAN+rVV10", "program": "dft", "energy_above_hull_meV_per_atom": 101, "magnetic_order": "none"}, "notes_on_the_results": {"notes": ["Without the coupling, neither edge is a threefold level that lies clear of the other bands, so no split-off energy is given.", "The remaining notes are on the crystal's structure and ground state.", "In r²SCAN+rVV10, a gap as narrow as this crystal's is often half the real one, or less."]}, "run_times": {"this_property": ["r²SCAN single point, 2 runs (12 atoms): 10 s (40 k-points) and 19 s (160 k-points) on 4 vCPUs (Intel Xeon).", "r²SCAN single point with band energies (12 atoms, 120 k-points, bands at 122 k-points): 7 s on 16 vCPUs (AMD EPYC).", "r²SCAN single point with band energies (12 atoms, 120 k-points, bands at 17 k-points): 16 s on 4 vCPUs (Intel Xeon).", "r²SCAN+SOC single point with band energies (12 atoms, 80 k-points, with a search for the band edges over many further k-points): 17 s on 16 vCPUs (AMD EPYC).", "Together these used 9.4 vCPU-minutes."]}}